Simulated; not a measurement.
{"formula": "TlGaP4O12", "space_group": "C2/m", "property": "electric field gradients and quadrupole couplings", "method": {"name": "r²SCAN", "program": "dft", "known_error": "In our tests on 74 crystals, 83 quadrupole couplings of various elements lay typically 10% from the measured ones, and within 25% four times in five, though small ones can be far off."}, "notes": ["The gradients are for atoms at rest. Vzz is the tensor's principal value of largest size. A coupling is the size of eQVzz/h, for the isotope's tabulated quadrupole moment Q (Stone, IAEA, INDC(NDS)-0833, 2021). A site's number counts its element's sites in the structure's order.", "Spin–orbit coupling is left out, which can move the gradients at and beside Tl. In our tests it moved some heavy elements' by next to nothing, and Bi's in Bi₂Se₃ by over half.", "We haven't compared a gradient at Tl with measurement, so the known error doesn't cover it.", "The remaining notes are on the crystal's structure and ground state.", "The gap in r²SCAN is typically 20 to 30% too narrow, by our tests.", "With spin–orbit coupling a gap in r²SCAN is usually too narrow, so it needn't be nearer the real one than the gap without."], "values": {"sites": {"Tl": {"Vzz_1e21_V_per_m2": 5.02, "asymmetry": 0.7}, "Ga": {"Vzz_1e21_V_per_m2": -3.0, "asymmetry": 0.64, "Vzz_axis": "at 15° to its shortest bond (to O)", "isotope": "69Ga", "quadrupole_coupling_size_MHz": 12.4, "highest_NQR_line_MHz": 6.61}, "P1": {"Vzz_1e21_V_per_m2": -7.65, "asymmetry": 0.44}, "P2": {"Vzz_1e21_V_per_m2": -6.24, "asymmetry": 0.48}, "O1": {"Vzz_1e21_V_per_m2": 13.1, "asymmetry": 0.57, "isotope": "17O", "quadrupole_coupling_size_MHz": 8.09, "highest_NQR_line_MHz": 2.3}, "O2": {"Vzz_1e21_V_per_m2": 14.3, "asymmetry": 0.38, "isotope": "17O", "quadrupole_coupling_size_MHz": 8.85, "highest_NQR_line_MHz": 2.59}, "O3": {"Vzz_1e21_V_per_m2": 7.83, "asymmetry": 0.24, "isotope": "17O", "quadrupole_coupling_size_MHz": 4.85, "highest_NQR_line_MHz": 1.44}, "O4": {"Vzz_1e21_V_per_m2": 13.8, "asymmetry": 0.34, "isotope": "17O", "quadrupole_coupling_size_MHz": 8.54, "highest_NQR_line_MHz": 2.51}, "O5": {"Vzz_1e21_V_per_m2": 10.4, "asymmetry": 0.44, "isotope": "17O", "quadrupole_coupling_size_MHz": 6.42, "highest_NQR_line_MHz": 1.86}, "O6": {"Vzz_1e21_V_per_m2": 9.86, "asymmetry": 0.34, "isotope": "17O", "quadrupole_coupling_size_MHz": 6.1, "highest_NQR_line_MHz": 1.79}, "O7": {"Vzz_1e21_V_per_m2": 9.92, "asymmetry": 0.33, "isotope": "17O", "quadrupole_coupling_size_MHz": 6.14, "highest_NQR_line_MHz": 1.8}}}, "structure": {"cell": {"a": 16.913, "b": 12.421, "c": 5.141, "beta": 101.56}, "sites": [["Tl", "4i", 0.0938, 0, 0.7442], ["Ga", "4e", 0.25, 0.25, 0], ["P", "8j", 0.0781, 0.2275, 0.1625], ["P", "8j", 0.1922, 0.3805, 0.4694], ["O", "4g", 0, 0.2886, 0], ["O", "4i", 0.3364, 0, 0.6096], ["O", "8j", 0.0557, 0.1284, 0.2868], ["O", "8j", 0.1094, 0.3188, 0.3813], ["O", "8j", 0.1374, 0.2196, 0.9803], ["O", "8j", 0.2194, 0.3745, 0.7634], ["O", "8j", 0.2477, 0.1541, 0.6927]], "relaxed_in": "r²SCAN", "starting_structure": "a guess, made by putting other elements into another crystal's structure, and relaxing or resizing it with learned potentials"}, "ground_state": {"method": "r²SCAN", "program": "dft", "energy_above_hull_meV_per_atom": 0, "magnetic_order": "none"}, "notes_on_the_results": {"notes": ["By Löwdin's projections, Ga's p orbital along the axis of Vzz holds 0.42 electrons, and the two across it 0.41 each on average. These counts move charge from anions to cations, so they compare only between sites with like neighbours, and to about 0.03 electron. In our tests an imbalance of under 0.2 electron followed the gradient poorly."]}, "run_times": {"this_property": ["r²SCAN single point with electric field gradients (36 atoms, 81 k-points): 18 s on 16 vCPUs (Intel Xeon).", "r²SCAN single point (36 atoms, 81 k-points): 12 s on 16 vCPUs (AMD EPYC).", "Together these used 8.0 vCPU-minutes."]}}